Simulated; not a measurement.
{"formula": "Li2GeO3", "space_group": "Cmc2_1", "property": "the optical frequencies, with the atoms that move in each", "method": {"name": "lattice dynamics at Γ, starting from the crystal as relaxed in LDA", "program": "our DFT code", "run_in": "LDA", "as_run": ["Our DFT code calculated the vibrations at Γ by perturbation theory in LDA, for the relaxed crystal."], "in_general": "The harmonic frequencies at the zone centre of the primitive cell are calculated in the ground state's own method and magnetic order, for a metal or an insulator. They leave out the longitudinal shift, anharmonicity and the rest of the zone, so they can't show that a crystal is stable. Against 15 or more crystals' measurements, r²SCAN's and HSE06's highest frequency was typically 2 or 3% off, more if soft. Our DFT code gives the force constants, or VASP the forces on displaced atoms, from which our own scripts take them. The scripts impose the crystal's symmetry and the acoustic sum rule, and find the modes."}, "notes": ["Our DFT code calculated the vibrations at Γ by perturbation theory in LDA, for the relaxed crystal."], "structure": {"cell": {"a": 9.446, "b": 5.361, "c": 4.783}, "sites": [["Li", "8b", 0.1753, 0.1597, 0], ["Ge", "4a", 0, 0.3187, 0.4927], ["O", "4a", 0, 0.3614, 0.8683], ["O", "8b", 0.155, 0.1788, 0.3962]], "relaxed_in": "LDA", "starting_structure": "a measured one from the Crystallography Open Database"}, "values": {"lowest_optical_vibration_at_Γ_in_cm⁻¹": 151, "highest_vibration_at_Γ_without_the_longitudinal_shift_in_cm⁻¹": 806}, "notes_on_the_results": {"notes": ["Optical vibrations at Γ in cm⁻¹, each with the element that has the largest share of its kinetic energy: 151 (63% Ge), 169 (53% Ge), 249 (73% Ge), 251 (90% O), 261 (88% O), 264 (43% O), 280 (56% O), 291 (64% O), 301 (79% O), 320 (68% O), 360 (63% Li), 378 (57% Li), 388 (51% O), 390 (60% Li), 392 (55% O), 399 (46% O), 405 (54% O), 460 (73% Li), 476 (77% Li), 482 (82% Li), 494 (79% O), 507 (85% Li), 522 (92% Li), 524 (91% Li), 527 (74% Li), 528 (81% Li), 559 (80% O), 668 (93% O), 709 (89% O), 788 (96% O), 804 (91% O), 806 (79% O), 806 (79% O). In a polar crystal these are the transverse frequencies.", "Each element's frequency in cm⁻¹, if one of its atoms moved in every primitive cell, all in step, with the other atoms held, as a root mean square over sites and directions: Li 442, Ge 358 and O 512. The root mean square of all the frequencies at Γ, with the three acoustic ones as zero, is 466 cm⁻¹."]}, "run_times": {"this_calculation": ["Our DFT code, LDA DFPT Γ-point phonons with their ground state (12 atoms, 96 k-points): 34 s on 16 vCPUs (Intel Xeon)."]}}